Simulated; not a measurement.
{"reaction": "Rh(thd)(CO)2 + NH3 → Rh(NH2)(CO)2 + Hthd", "what": "Exchange of thd in dicarbonyl(2,2,6,6-tetramethyl-3,5-heptanedionato)rhodium with NH3, in the gas", "ligands": {"thd": "2,2,6,6-tetramethyl-3,5-heptanedionato", "CO": "carbonyl", "NH2": "amido"}, "about": "Each species is calculated as one uncharged molecule in vacuum, in its lowest form found, whatever its form in a real solid, liquid or vapour. Molecules are chosen to fill series, and some have never been made.", "series": ["Exchange of X in Rh(CO)2X with NH3, in the gas"], "method": {"program": "The DFT code, in Gaussian basis sets, with all electrons and scalar relativity (X2C).", "structures": "Shapes, conformers and spins were searched with the learned potential OrbMol-v2. The lowest few of each spin were then relaxed in PBE0-D3(BJ), which also gave the harmonic vibrations. That used x2c-TZVPPall on C and H, and the energies' basis on other atoms.", "energies": "Single points on those structures, each with a search for lower electronic states, in x2c-TZVPPall (quadruple zeta from K on) with added diffuse functions, and with no counterpoise correction. Open shells are unrestricted, and so is a singlet where that lowers it. Each species has the spin that is lowest in ωB97M-V, which is the main method. ωB97M(2) is a double hybrid. Its second-order term can fail badly for a partly filled d shell, above all in the first row.", "CCSD(T)": "On restricted Hartree–Fock orbitals, in x2c-TZVPPall, plus MP2's change on going to x2c-QZVPPall with added diffuse functions. Hf to Hg instead have cc-pwCVTZ-PP and cc-pwCVQZ-PP, with core potentials. The valence is correlated, with any shells just under it, and the rest is frozen. It isn't extrapolated to a complete basis.", "thermal_terms": "An ideal gas at 1 bar, of rigid rotors with PBE0-D3(BJ)'s unscaled harmonic vibrations. The entropy of modes under about 100 cm⁻¹ is damped by Grimme's formula. Only one conformer counts, so entropies and free energies of floppy molecules are rough. All the methods share these terms, and the spin–orbit shift.", "charges_and_bond_orders": "Intrinsic charges and spin populations come from the DFT code's own form of intrinsic atomic orbitals, and bond orders are Wiberg–Mayer indices in similar orbitals.", "spin_orbit_coupling": "Its shift is that of self-consistent two-component PBE0, in a triple-zeta basis with spin–orbit core potentials on heavy atoms. A light degenerate radical has its first-order lowering instead, and a free F, Cl or Br atom has its hydride's shift plus that lowering (an atom's from the DFT code's built-in PBE atom)."}, "check_against_measurements": "This reaction counts as unchecked, as the check had too few cases like it. On 30 measured exchange enthalpies (nearly all the mean, per ligand, of replacing all of a centre's halides, methyls or hydrides with HF or water), ωB97M-V is off by a mean of 5 kJ/mol (11%), and passes the marks that were set beforehand.", "check_of_the_search": "Of 139 random reactions that were searched again, with 2.5 times the effort and other random starts, 0 of 263 species and 2 of 32 saddles came out over 4 kJ/mol lower. The largest fall in a barrier was 41 kJ/mol (13%). The reaction enthalpies moved by a mean of 0.1 kJ/mol (0.04%). That leaves out 1 whose repeat hadn't ended.", "products_less_reactants": {"enthalpy_at_298_K_kJ_per_mol": {"ωB97M-V": 159.5, "PBE0-D3(BJ)": 145.6, "r²SCAN-D4": 148.5, "ωB97M(2)": 164.8, "CCSD(T)": 160.5}, "agreement": "The 5 values agree on its sign. They span 19 kJ/mol, or 12% of ωB97M-V's.", "its_parts_kJ_per_mol": {"ωB97M-V electronic energy": 162.7, "spin–orbit shift": 0.0, "PBE0-D3(BJ) zero-point energy": 0.5, "heating to 298 K": -3.7}, "PBE0-D3(BJ)_entropy_at_298_K_J_per_mol_K": 57, "ωB97M-V_Gibbs_energy_at_1_bar_kJ_per_mol": {"298 K": 142, "500 K": 129, "700 K": 116}, "D3(BJ)_dispersion's_part_of_PBE0's_value_kJ_per_mol": 10.6}, "barrier": {"path": "One step, in the reactant's spin, in which one molecule of the co-reactant binds to the centre, and passes a hydrogen to the leaving ligand's donor atom. No other mechanism was searched, and one may be faster. Any complex of the two reactants isn't calculated here. Where a Lewis acid meets a base such as NH3 or H2O, the barrier from their complex can be higher by 100 kJ/mol or more.", "no_result": "In 32 tries the learned potential OrbMol-v2 found no saddle point that joins these reactants and products. That doesn't show that there is none."}, "species": [{"species": "Rh(thd)(CO)2", "name": "dicarbonyl(2,2,6,6-tetramethyl-3,5-heptanedionato)rhodium", "formula": "C13H19O4Rh", "spin": "singlet", "spins_tried": ["singlet", "triplet"], "starts_relaxed": {"by the learned potential": 42, "by DFT, until clearly higher": 4}, "in_PBE0-D3(BJ)": {"bonds_to_the_centre": [{"ligand": "thd", "count": 1, "binds": "by 2 of its 2 possible donor atoms", "distances_Å": {"Rh–O": [2.017, 2.018]}, "sum_of_those_bonds'_orders": 0.64, "ligand's_intrinsic_charge_e": -0.5}, {"ligand": "CO", "count": 2, "distances_Å": {"Rh–C": 1.838}, "bond_order": 1.04, "relaxed_force_constant_N_per_m": 338, "ligand's_intrinsic_charge_e": -0.01}], "angles_degrees": {"C–Rh–C": [89], "C–Rh–O": [91, 180], "O–Rh–O": [89]}, "centre's_charge_e": {"intrinsic": 0.52, "Bader": 0.75}, "dipole_moment_D": 3.14, "highest_filled_level_eV": -6.8, "orbital_gap_eV": 5.41, "zero_point_energy_kJ_per_mol": 789.2, "entropy_at_298_K_J_per_mol_K": 606, "strongest_harmonic_infrared_bands_[cm⁻¹,km/mol]": [[1574, 508], [1630, 492], [2111, 857], [2175, 810], [3124, 196]], "atoms_Å": "Rh 0.000 0.000 0.000; C 0.873 -4.351 -1.585; C 0.103 -3.469 -2.572; C -0.922 -4.320 -3.310; C 1.078 -2.863 -3.585; C -0.512 -2.318 -1.779; O 0.343 -1.612 -1.164; C -1.891 -2.108 -1.765; C -2.543 -1.086 -1.074; C -4.063 -0.943 -1.126; C -4.376 0.444 -1.695; C -4.748 -2.002 -1.979; C -4.585 -1.036 0.311; O -1.974 -0.206 -0.360; H 1.371 -5.160 -2.123; H 0.200 -4.797 -0.849; H 1.626 -3.770 -1.054; H -1.484 -3.737 -4.043; H -1.629 -4.792 -2.625; H -0.405 -5.116 -3.849; H 1.834 -2.261 -3.083; H 0.554 -2.229 -4.304; H 1.578 -3.661 -4.139; H -2.500 -2.786 -2.333; H -4.014 0.538 -2.721; H -5.456 0.605 -1.701; H -3.910 1.224 -1.094; H -5.826 -1.830 -1.963; H -4.423 -1.959 -3.020; H -4.569 -3.009 -1.599; H -5.666 -0.886 0.320; H -4.374 -2.017 0.742; H -4.122 -0.277 0.941; C -0.316 1.468 1.060; O -0.520 2.376 1.714; C 1.800 0.184 0.325; O 2.915 0.291 0.520"}}, {"species": "NH3", "name": "ammonia", "formula": "H3N", "smiles": "N", "spin": "singlet"}, {"species": "Rh(NH2)(CO)2", "name": "amidodicarbonylrhodium", "formula": "C2H2NO2Rh", "spin": "singlet", "spins_tried": ["singlet", "triplet"], "starts_relaxed": {"by the learned potential": 30, "by DFT, until clearly higher": 10}, "in_PBE0-D3(BJ)": {"bonds_to_the_centre": [{"ligand": "NH2", "count": 1, "distances_Å": {"Rh–N": 1.913}, "bond_order": 0.77, "relaxed_force_constant_N_per_m": 336, "ligand's_intrinsic_charge_e": -0.37}, {"ligand": "CO", "count": 1, "distances_Å": {"Rh–C": 1.864}, "bond_order": 0.95, "relaxed_force_constant_N_per_m": 261, "ligand's_intrinsic_charge_e": -0.06}, {"ligand": "CO", "count": 1, "distances_Å": {"Rh–C": 1.802}, "bond_order": 1.15, "relaxed_force_constant_N_per_m": 377, "ligand's_intrinsic_charge_e": 0.0}], "angles_degrees": {"C–Rh–C": [87], "C–Rh–N": [117, 156]}, "centre's_charge_e": {"intrinsic": 0.44, "Bader": 0.58}, "dipole_moment_D": 1.39, "highest_filled_level_eV": -6.97, "orbital_gap_eV": 4.74, "zero_point_energy_kJ_per_mol": 111.6, "entropy_at_298_K_J_per_mol_K": 357, "strongest_harmonic_infrared_bands_[cm⁻¹,km/mol]": [[539, 30], [637, 65], [693, 53], [2097, 1029], [2166, 556]], "atoms_Å": "Rh 0.000 0.000 0.000; N 0.375 -0.938 -1.624; H 0.555 -1.933 -1.669; H 0.795 -0.507 -2.438; C -1.063 0.860 1.266; O -1.723 1.383 2.032; C 1.394 0.352 1.086; O 2.290 0.566 1.759"}}, {"species": "Hthd", "name": "2,2,6,6-tetramethyl-3,5-heptanedione (enol)", "formula": "C11H20O2", "smiles": "CC(C)(C)C(=O)/C=C(\\O)C(C)(C)C", "spin": "singlet"}], "run_times": ["search over shapes, conformers and spins, with the learned potential OrbMol-v2, 4 runs (4 to 37 atoms): 11 to 569 s each on 4 vCPUs (AMD EPYC).", "PBE0-D3(BJ) relaxations and vibrations, in the DFT code, 2 runs (33 to 37 atoms): 122 to 891 s each on 16 vCPUs (AMD EPYC).", "single points in four functionals, with PBE0's charges and bond orders, in the DFT code, 2 runs (33 to 37 atoms): 116 to 388 s each on 16 vCPUs (AMD EPYC).", "PBE0-D3(BJ) relaxations and vibrations, in the DFT code, 2 runs (4 to 8 atoms): 7 to 1,640 s each on 4 vCPUs (AMD EPYC).", "single points in four functionals, with PBE0's charges and bond orders, in the DFT code, 2 runs (4 to 8 atoms): 15 to 110 s each on 4 vCPUs (AMD EPYC).", "PBE0 single points without and with spin–orbit coupling, in the DFT code (37 atoms): 36 s on 16 vCPUs (AMD EPYC).", "CCSD(T) in a triple-zeta basis, and MP2 in a quadruple-zeta one, in the DFT code (37 atoms): 243 s on one H200.", "PBE0 single points without and with spin–orbit coupling, in the DFT code, 2 runs (4 to 8 atoms): 3 to 9 s each on 4 vCPUs (AMD EPYC).", "CCSD(T) in a triple-zeta basis, and MP2 in a quadruple-zeta one, in the DFT code (4 atoms): 3 s on 4 vCPUs (AMD EPYC).", "CCSD(T) in a triple-zeta basis, and MP2 in a quadruple-zeta one, in the DFT code (8 atoms): 34 s on 16 vCPUs (AMD EPYC).", "PBE0 single points without and with spin–orbit coupling, in the DFT code (33 atoms): 37 s on 8 vCPUs (AMD EPYC).", "CCSD(T) in a triple-zeta basis, and MP2 in a quadruple-zeta one, in the DFT code (33 atoms): 82 s on one H100.", "search for the saddle point, with the learned potential OrbMol-v2 (41 atoms): 1,953 s on 4 vCPUs (AMD EPYC)."]}